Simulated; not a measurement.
{"formula": "LiBr", "space_group": "Fm-3m", "property": "relaxed structure and ground state", "method": {"name": "PBE+D3", "program": "dft", "in_general": "The crystal is relaxed with density functional theory in a plane-wave PAW code, using PBE+D3, with spin. That is PBE, a GGA functional, with the D3(BJ) correction for dispersion forces. DFT starts from a learned potential's guess (PET-MAD or PET-OMat) where that lies near the starting structure, and from the starting structure too where the guess goes far. A few collinear magnetic orders are tried wherever a moment survives, and the relaxation keeps the starting symmetry unless such an order lowers it. All this is at 0 K, for perfectly ordered crystals, without zero-point energy, spin–orbit coupling or a Hubbard U."}, "values": {"volume_Å3_per_atom": 19.45, "density_g_per_cm3": 3.71, "formation_energy_eV_per_atom": -1.602, "band_gap_eV": 5.24, "least_direct_gap_eV": 5.24, "magnetic_order": "none"}, "structure": {"cell": {"a": 5.379}, "sites": [["Li", "4a", 0, 0, 0], ["Br", "4b", 0.5, 0.5, 0.5]], "relaxed_in": "PBE+D3", "starting_structure": "a measured one from the Crystallography Open Database", "before_relaxation": {"space_group": "Fm-3m", "cell": {"a": 5.501}, "sites": [["Li", "4a", 0, 0, 0], ["Br", "4b", 0.5, 0.5, 0.5]]}}, "measured": ["Measured at an unlisted temperature: a = 5.501 Å (Wyckoff, Crystal Structures, volume 1, 1963; COD 9008664). The relaxed volume is 6.5% smaller."], "notes_on_the_results": {"notes": ["Relaxed LiBr: space group Fm-3m, 2 atoms in the primitive cell, 19.45 Å³ per atom, 3.71 g/cm³", "Neighbours: Li has 6 Br at 2.69 Å [LiBr₆ octahedron]. Br has 6 Li at 2.69 Å. The shortest Li–Li distance is 3.80 Å.", "Formation energy: −1.602 eV per atom, from bcc Li (space group Im-3m) and solid Br₂ (space group Cmce).", "Magnetism: no moments survive from a start with parallel spins.", "Band gap (PBE+D3): 5.24 eV, direct, at Γ. The valence bands are as high at a point near k = (0.18, 0.18, 0), to within 0.01 eV. Here k is in the reciprocal axes of the conventional cell."]}, "run_times": {"this_calculation": ["PBE+D3 single point, 2 runs (2 atoms): 3 s (1,024 k-points) and 4 s (6×6×6 k-mesh, spin-polarised) on 4 vCPUs (Intel Xeon).", "PBE+D3 relaxation (2 atoms, 6×6×6 k-mesh, 3 steps): 3 s on 4 vCPUs (Intel Xeon).", "PBE+D3 single point with band energies, 2 runs (2 atoms, 6×6×6 k-mesh): 2 s (bands at 9 k-points) and 3 s (bands at 69 k-points) on 4 vCPUs (Intel Xeon).", "s-dftd3, D3 dispersion energies at several volumes (2 atoms): 1 s on 4 vCPUs (AMD EPYC).", "Together these used 64 vCPU-seconds."]}}